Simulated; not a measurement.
{"fragment": "AlH2I", "formula": "AlH2I", "face": "θ-CuAl₂(101)", "about": "Part of a network of reactions for the thermal atomic layer deposition of CuAl2 on itself. The slab was cut from the crystal at rev-vdW-DF2's lattice (a = 6.044, c = 4.870 Å), and is 6.3 Å thick, with its lowest 42% of atoms held and Al and Cu outermost. In rev-vdW-DF2 its surface energy is 20% above that of the lowest face that was tried, (001), at chemical potentials midway between those of the film's equilibria with its two neighbouring solids. In rev-vdW-DF2's tests of this slab with Cl, CO and an adatom, a finer k-mesh than the energies' moved an energy of adsorption by up to 0.03 eV (2.5%), a wider cell (where the site was the same) by 0.01 eV (1.1%), and more held layers by 0.11 eV (10.4%), where the percentages are of those energies' mean size. By rev-vdW-DF2's static energies this ending would take up more Al even at the film's Al-poor limit, so a lone fragment here binds to a face that would probably be partly covered. The film is taken to be this form of the crystal, though it may grow in another, or be amorphous.", "method": "Plane-wave PAW DFT. rev-vdW-DF2 made the structures and vibrations, from starts that learned potentials proposed, and r²SCAN+rVV10, optB88-vdW and RPBE are single points on those structures. optB88-vdW is close kin to rev-vdW-DF2, so their agreement shows little, and RPBE has no dispersion, so it binds large fragments too weakly. A star marks what is adsorbed. Each fragment is alone in its cell on a clean face, where a film that grows is crowded and rough. Energies are electronic, with no zero-point energy unless they say so. The slab is Al48Cu24, with its lowest 30 atoms held, in a cell of 1.41 nm² by 22.5 Å, with a dipole correction. Its k-mesh is 2×2 shifted for structures and 3×3 shifted for energies, which are extrapolated from a Gaussian smearing of 0.2 eV. Each energy had a search for lower electronic states. rev-vdW-DF2's also tested for a magnet, and the other methods have spin only where it found one. Free molecules and solids were relaxed in rev-vdW-DF2 too, in cells and meshes of their own, and each method has one cutoff for them and the slab. Atoms count as bonded within 1.22 times the sum of their covalent radii plus 0.1 Å, and hollows of different stacking aren't told apart. Wavenumbers are with the slab held still, so by the reduced mass the stretch of a bond to one of its atoms is too low, by up to about half where that atom is much the lighter.", "search": "The learned potential PET-MAD relaxed 40 starts, which were made by docking it at random sites. It then tried 16 changes to the lowest. Another learned potential relaxed 96 more starts. DFT relaxed 5 of the proposed structures.", "known_errors": ["Against 9 binding energies of H, O and small molecules on Ru, Rh and Ir, derived from measurements, the mean absolute error was 0.33 eV (29% of the mean size) in rev-vdW-DF2, 0.49 (43%) in r²SCAN+rVV10, 0.33 (29%) in optB88-vdW and 0.29 (25%) in RPBE. In rev-vdW-DF2, all of them were too strong. RPBE's error is mostly that of NH₃ and two alkanes, which it binds too weakly or not at all. In rev-vdW-DF2, 7 differences between them of over 0.2 eV (0.61 on average) were 25% off, and 100% had the right sign. So rev-vdW-DF2 missed our pass mark (0.2 eV and 25%, with differences under 50% off and 85% right in sign). Trends between faces are barely tested. No measured case had a halogen, a precursor or a large ligand, or was on Mo or a compound.", "In all 26 whole reactions that were checked against tabulated enthalpies (of metal halides, carbonyls and RuO₄), all four methods put the way from the gaseous precursor to the film too far uphill, by a mean 1.6 to 1.9 eV a molecule (47% to 57% of the mean size). Their spread doesn't show this error, and how it's shared among the steps is unknown.", "A random 75 early fragments were searched again, about three times as hard and from another seed. In rev-vdW-DF2 that found a state over 0.1 eV lower (3% of a mean formation energy) in 6 of them, by at most 0.8 eV. The larger ones among them had had about 50 to 65 starts on PET-MAD, where later ones have 112."], "first_starts_that_became_something_else_on_PET-MAD": {"AlH2* + I*": 7, "AlHI* + H*": 5, "AlH* + H* + I*": 2, "AlI* + 2 H*": 1}, "adsorption_energy_eV": {"reaction": "AlH2I(g) → AlH2I*", "rev-vdW-DF2": -1.61, "r²SCAN+rVV10": -1.82, "optB88-vdW": -1.59, "RPBE": -1.09, "range": "0.73 eV, 48% of their mean size (0.23 eV without RPBE)", "signs": "agree"}, "formation_energy_eV": {"reaction": "Al(solid) + HI(g) + 0.5 H2(g) → AlH2I*", "rev-vdW-DF2": -1.67, "r²SCAN+rVV10": -1.81, "optB88-vdW": -1.83, "RPBE": -1.21, "range": "0.62 eV, 38% of their mean size (0.16 eV without RPBE)", "signs": "agree"}, "desorption": {"about": "Whole, by detailed balance with an ideal gas, assuming that every collision sticks with no barrier, on 15 sites a nm². It may react sooner. The adsorbate's atoms vibrate harmonically on a rigid slab, with imaginary modes and those under 50 cm⁻¹ raised to that, which understates the entropy of what is loosely bound.", "°C": [200, 300, 400], "rev-vdW-DF2_zero_point_change_on_adsorbing_eV": 0.05, "free_energy_of_adsorption_at_10_Pa_eV": {"rev-vdW-DF2": [-0.28, -0.01, 0.25], "r²SCAN+rVV10": [-0.49, -0.22, 0.04], "optB88-vdW": [-0.25, 0.01, 0.28], "RPBE": [0.24, 0.51, 0.77]}, "log10_rate_constant_per_s": {"rev-vdW-DF2": [0.8, 3.6, 5.6], "r²SCAN+rVV10": [-1.4, 1.8, 4.1], "optB88-vdW": [1.1, 3.9, 5.8], "RPBE": [6.4, 8.2, 9.5], "range": [7.8, 6.4, 5.4], "range_without_RPBE": [2.5, 2.1, 1.7]}}, "in_rev-vdW-DF2": {"bonded": "Al to 2 Al and 1 Cu; H to 1 Al (×2)", "bonds_to_the_slab_Å": {"Al1–Cu(s)": [2.42], "Al1–Al(s)": [2.75, 3.05], "H2–Al(s)": [1.8], "H3–Al(s)": [1.77]}, "own_bonds_Å": {"Al1–H2": 1.72, "Al1–H3": 1.75, "Al1–I4": 2.51}, "bader_charge_e": -0.47, "bader_charges_e": {"Al1": 1.86, "H2": -0.8, "H3": -0.83, "I4": -0.7}, "work_function_eV": {"clean": 4.6, "with_it": 4.95}, "d_band_centre_of_the_bonded_atoms_when_clean_eV": -3.3, "largest_move_of_a_slab_atom_Å": 0.33, "wavenumbers_cm-1": "19 23 76 150 213 372 465 624 870 1165 1231 1452", "poses_and_their_eV_above_it_on_the_structures_mesh": [["Al to 2 Al and 1 Cu; H to 1 Al; I to 1 Al", 0.0], ["Al to 2 Al and 1 Cu; H to 1 Al (×2)", 0.0], ["Al to 3 Al and 1 Cu; H to 1 Al; I to 1 Al", 0.03]], "structure_Å": "Al1 0.00 0.00 1.49; H2 -1.69 -0.14 1.25; H3 0.09 -1.72 1.19; I4 0.50 0.35 3.93; Al(s) 0.45 -1.79 -0.54; Cu(s) 1.47 0.65 -0.32; Al(s) 0.04 2.66 0.00; Al(s) -2.75 -0.90 0.01"}, "run_times": ["a search for a fragment's poses with the learned potential PET-MAD (76 atoms): 318 s on 16 vCPUs (Intel Xeon).", "relaxations with a learned potential, and not DFT (76 atoms): 5 s on one shared H100.", "rev-vdW-DF2 relaxation of a slab, 6 runs (72 to 76 atoms): 37 to 203 s each on 16 vCPUs (AMD EPYC, Intel Xeon).", "rev-vdW-DF2 single point on a slab, with a search for lower electronic states, 4 runs (72 to 76 atoms): 18 to 276 s each on 16 vCPUs (AMD EPYC, Intel Xeon).", "r²SCAN+rVV10 single point on a slab, with a search for lower electronic states, 2 runs (72 to 76 atoms): 95 to 152 s each on 16 vCPUs (AMD EPYC, Intel Xeon).", "optB88-vdW single point on a slab, with a search for lower electronic states, 2 runs (72 to 76 atoms): 28 to 131 s each on 16 vCPUs (AMD EPYC, Intel Xeon).", "RPBE single point on a slab, with a search for lower electronic states, 2 runs (72 to 76 atoms): 21 to 97 s each on 16 vCPUs (AMD EPYC, Intel Xeon).", "rev-vdW-DF2 force constants of an adsorbate by finite differences in the DFT code (76 atoms): 282 s on 16 vCPUs (AMD EPYC)."]}